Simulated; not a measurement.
{"material": "amorphous Ca₂La₂O₅ on 4H-SiC", "family": "amorphous insulators on GaN and silicon carbide", "design": {"channel": "4H-SiC", "host": "Ca", "guest": "La", "share": 0.5, "nitrogen": 0}, "what": "one cell of amorphous Ca₂La₂O₅", "formula": "Ca22La22O55", "method": "Quenched from the melt with the learned potential PET-MAD, which also gave the vibrations, and relaxed with its cell in r²SCAN (our DFT code). The gap with vibrations is from one snapshot, so its difference from the gap at rest is noisy. A gap is at Γ. It passes over one filled level for every 20 anions, and up to as many empty ones that are spread over fewer than ten atoms. The optical permittivity is from r²SCAN in VASP.", "check_against_measurements": {"summary": "Barriers for holes were compared with 18 photoemission values from three groups, mostly of simple oxides on GaN. A change of insulator within one group's values was 0.63 eV off, against 1.03 eV for predicting no change, but among the metal oxides alone it was hardly better than predicting no change. Barriers for electrons failed the same check (1.6 eV off, no better than no change), and oxynitrides, the interface's own dipole and the other properties are unchecked.", "properties": {"barrier for holes": {"bar": "missed, with an error in a change of 0.63 eV, where 0.5 was allowed and predicting no change gives 1.03", "least_change_taken_as_resolved": "0.65 eV"}}, "failed": {"barrier for electrons": "an error in a change of 1.63 eV, against a bar of 0.50 and 1.60 for predicting no change"}}, "known_limit": "Against 12 measured cases on GaN and SiC, ten of this method's conduction edges were within about 0.8 eV, as often high as low. MgO's was about 3 eV too low, and that of an oxide of Al and Ti 1.5 eV too high. So a change in the barrier for electrons between insulators was no better than predicting none.", "caveats": ["By our own rule, a cell is partly crystallised if its cations' strongest Bragg peak is over half a perfect crystal's. Glassy ones have 0.15 to 0.4 of it, and some lie between.", "The hybrid's gaps of these glasses can miss those of real films by about 2 eV either way. Silica's is 9.9 eV against a measured 8.9 (Afanas'ev and Stesmans, 2000), and MgO's barriers on GaN are 2.3 eV for holes and 0.1 for electrons, against a measured 1.2 and 2.8 (Supardan and colleagues, 2019)."], "quench_ps": 13.8, "partly_crystallised": false, "density_g_cm3": 4.353, "optical_permittivity_zz": 3.557, "gap_ev": {"r2scan": 3.006, "hse06": 3.958, "dielectric_dependent_pbe0": 4.943, "dielectric_dependent_pbe0_with_vibrations": 4.744}, "cations": {"Ca": {"anions_around": 4.909, "median_bond_angstrom": 2.335}, "La": {"anions_around": 5.591, "median_bond_angstrom": 2.416}}, "largest_force_left_ev_angstrom": 0.026, "structure_from_learned_potential": {"lattice_angstrom": [[12.154, 0.0, 0.0], [0.0, 12.154, 0.0], [0.0, 0.0, 12.154]], "sites_fractional": [["Ca", 0.1984, 0.4197, 0.842], ["Ca", 0.0512, 0.0335, 0.2207], ["Ca", 0.8721, 0.9117, 0.8663], ["La", 0.9923, 0.682, 0.7459], ["La", 0.3378, 0.2855, 0.2785], ["O", 0.2213, 0.4151, 0.1874], ["O", 0.2189, 0.239, 0.8965], ["Ca", 0.5219, 0.5288, 0.3414], ["O", 0.6591, 0.7998, 0.9496], ["O", 0.3163, 0.971, 0.8812], ["O", 0.4811, 0.8674, 0.4876], ["O", 0.5496, 0.0187, 0.0127], ["O", 0.5839, 0.5782, 0.7172], ["Ca", 0.0593, 0.5045, 0.2043], ["O", 0.9316, 0.6071, 0.1008], ["O", 0.4034, 0.7553, 0.0024], ["O", 0.6957, 0.7462, 0.1894], ["O", 0.1625, 0.1755, 0.2795], ["La", 0.5891, 0.9839, 0.6021], ["O", 0.4378, 0.5733, 0.5019], ["La", 0.7537, 0.3238, 0.4156], ["O", 0.9311, 0.9082, 0.2987], ["Ca", 0.1286, 0.0045, 0.889], ["O", 0.0081, 0.3573, 0.0732], ["Ca", 0.9647, 0.5309, 0.4772], ["O", 0.5453, 0.0539, 0.7766], ["La", 0.4788, 0.2358, 0.5293], ["Ca", 0.0364, 0.9977, 0.6183], ["O", 0.1509, 0.8681, 0.2316], ["O", 0.0955, 0.418, 0.5483], ["La", 0.3444, 0.5401, 0.1128], ["O", 0.9502, 0.0548, 0.7854], ["O", 0.7229, 0.4413, 0.2455], ["La", 0.3371, 0.9788, 0.4221], ["O", 0.5833, 0.3835, 0.4565], ["La", 0.9215, 0.1943, 0.9275], ["Ca", 0.7092, 0.9133, 0.088], ["La", 0.0559, 0.8046, 0.4011], ["O", 0.1679, 0.062, 0.7176], ["O", 0.5247, 0.294, 0.9256], ["Ca", 0.1137, 0.2315, 0.7046], ["O", 0.8104, 0.9582, 0.5534], ["O", 0.8396, 0.7777, 0.7518], ["La", 0.2547, 0.71, 0.8924], ["Ca", 0.3186, 0.8, 0.168], ["Ca", 0.8293, 0.1273, 0.6451], ["La", 0.3826, 0.1471, 0.9087], ["O", 0.1777, 0.9112, 0.5187], ["Ca", 0.7085, 0.6658, 0.8279], ["O", 0.3321, 0.3964, 0.7095], ["O", 0.4643, 0.4133, 0.2052], ["Ca", 0.4761, 0.7196, 0.6139], ["O", 0.7819, 0.2383, 0.7813], ["O", 0.864, 0.5539, 0.8063], ["O", 0.0106, 0.3378, 0.8197], ["O", 0.9918, 0.1722, 0.5653], ["O", 0.0559, 0.0927, 0.043], ["La", 0.1637, 0.2463, 0.0812], ["La", 0.7982, 0.0245, 0.3716], ["La", 0.4855, 0.4612, 0.8262], ["O", 0.953, 0.406, 0.3336], ["O", 0.6824, 0.1629, 0.5115], ["O", 0.1907, 0.6648, 0.1001], ["O", 0.8972, 0.1767, 0.3119], ["O", 0.3576, 0.1782, 0.1015], ["Ca", 0.964, 0.4931, 0.9496], ["La", 0.5022, 0.0657, 0.1894], ["Ca", 0.568, 0.6898, 0.0701], ["La", 0.0567, 0.2682, 0.4154], ["O", 0.4186, 0.9193, 0.2588], ["O", 0.6081, 0.8258, 0.6937], ["O", 0.0042, 0.6439, 0.32], ["La", 0.6594, 0.1493, 0.9025], ["O", 0.1095, 0.5789, 0.8575], ["O", 0.6564, 0.9761, 0.2605], ["O", 0.5948, 0.5342, 0.9761], ["O", 0.3475, 0.7683, 0.7389], ["O", 0.8097, 0.4425, 0.5463], ["Ca", 0.5656, 0.802, 0.3255], ["Ca", 0.6409, 0.5331, 0.5531], ["Ca", 0.8638, 0.394, 0.7189], ["La", 0.8039, 0.6226, 0.2647], ["O", 0.7986, 0.034, 0.9777], ["O", 0.9635, 0.7067, 0.5533], ["O", 0.0503, 0.8261, 0.9139], ["O", 0.4442, 0.1462, 0.3632], ["O", 0.7635, 0.2718, 0.0382], ["O", 0.4063, 0.0657, 0.58], ["Ca", 0.7831, 0.7786, 0.5775], ["Ca", 0.2981, 0.9478, 0.6856], ["O", 0.6879, 0.6687, 0.4291], ["Ca", 0.8718, 0.3148, 0.1843], ["La", 0.0357, 0.7639, 0.1038], ["La", 0.2805, 0.4835, 0.5538], ["La", 0.6171, 0.3859, 0.0851], ["O", 0.3201, 0.3261, 0.4619], ["La", 0.5037, 0.8774, 0.8711], ["O", 0.4506, 0.6635, 0.2261], ["O", 0.3334, 0.5233, 0.923]]}, "structure_after_r2scan": {"lattice_angstrom": [[12.241, -0.203, -0.009], [-0.203, 12.224, 0.198], [-0.009, 0.198, 12.288]], "sites_fractional": [["Ca", 0.1838, 0.4166, 0.8367], ["Ca", 0.0656, 0.0282, 0.2282], ["Ca", 0.8726, 0.9219, 0.851], ["La", 0.9872, 0.6907, 0.7486], ["La", 0.3298, 0.272, 0.2829], ["O", 0.2169, 0.409, 0.1892], ["O", 0.2058, 0.2243, 0.8948], ["Ca", 0.5211, 0.5187, 0.3418], ["O", 0.6553, 0.7959, 0.9505], ["O", 0.3079, 0.9683, 0.8865], ["O", 0.5118, 0.8572, 0.4906], ["O", 0.5479, 0.0151, 0.018], ["O", 0.58, 0.5741, 0.7206], ["Ca", 0.0646, 0.51, 0.2022], ["O", 0.9315, 0.5964, 0.0954], ["O", 0.401, 0.7438, 0.0076], ["O", 0.7032, 0.7469, 0.1862], ["O", 0.1491, 0.1826, 0.2779], ["La", 0.6015, 0.9725, 0.6168], ["O", 0.4476, 0.5798, 0.4992], ["La", 0.7586, 0.3392, 0.4179], ["O", 0.9751, 0.9517, 0.3821], ["Ca", 0.1231, 0.0041, 0.8886], ["O", 0.0028, 0.3536, 0.0685], ["Ca", 0.9676, 0.5434, 0.4697], ["O", 0.5422, 0.0496, 0.7816], ["La", 0.4954, 0.2248, 0.5222], ["Ca", 0.0513, 0.0007, 0.5686], ["O", 0.1463, 0.8639, 0.2194], ["O", 0.1137, 0.4426, 0.4913], ["La", 0.3495, 0.5336, 0.112], ["O", 0.9579, 0.0799, 0.7939], ["O", 0.7089, 0.4389, 0.2385], ["La", 0.3669, 0.9613, 0.429], ["O", 0.5892, 0.3895, 0.467], ["La", 0.9149, 0.1951, 0.9376], ["Ca", 0.7081, 0.914, 0.0812], ["La", 0.0823, 0.8, 0.3983], ["O", 0.1567, 0.0401, 0.7068], ["O", 0.5165, 0.29, 0.9191], ["Ca", 0.0934, 0.2046, 0.7228], ["O", 0.799, 0.9695, 0.5648], ["O", 0.8384, 0.7912, 0.7324], ["La", 0.2519, 0.7007, 0.8939], ["Ca", 0.3239, 0.7925, 0.1676], ["Ca", 0.8391, 0.1356, 0.6469], ["La", 0.3744, 0.1429, 0.921], ["O", 0.2024, 0.9044, 0.5114], ["Ca", 0.7013, 0.6886, 0.8104], ["O", 0.3212, 0.4063, 0.716], ["O", 0.4553, 0.4038, 0.2163], ["Ca", 0.4727, 0.7142, 0.6245], ["O", 0.7743, 0.2374, 0.7771], ["O", 0.8544, 0.5651, 0.81], ["O", 0.0002, 0.3419, 0.8164], ["O", 0.9981, 0.1796, 0.558], ["O", 0.0497, 0.0909, 0.0513], ["La", 0.156, 0.2499, 0.0807], ["La", 0.7993, 0.0422, 0.3831], ["La", 0.4707, 0.4612, 0.8315], ["O", 0.9367, 0.4276, 0.3245], ["O", 0.6918, 0.1679, 0.5025], ["O", 0.1887, 0.6575, 0.1033], ["O", 0.8758, 0.2037, 0.3197], ["O", 0.361, 0.1761, 0.1078], ["Ca", 0.9577, 0.4936, 0.9464], ["La", 0.513, 0.061, 0.1934], ["Ca", 0.5698, 0.6843, 0.074], ["La", 0.0475, 0.2831, 0.4043], ["O", 0.4314, 0.9071, 0.2578], ["O", 0.59, 0.8199, 0.7195], ["O", 0.9956, 0.6618, 0.3034], ["La", 0.6529, 0.1522, 0.8975], ["O", 0.1006, 0.5794, 0.8533], ["O", 0.6732, 0.9775, 0.258], ["O", 0.5448, 0.5186, 0.0049], ["O", 0.3435, 0.7666, 0.7441], ["O", 0.8199, 0.4512, 0.5526], ["Ca", 0.5809, 0.7939, 0.326], ["Ca", 0.645, 0.5393, 0.5566], ["Ca", 0.8486, 0.4028, 0.7283], ["La", 0.8062, 0.615, 0.2561], ["O", 0.7938, 0.033, 0.9633], ["O", 0.9821, 0.7138, 0.551], ["O", 0.0379, 0.827, 0.9073], ["O", 0.4513, 0.1385, 0.3592], ["O", 0.7509, 0.2698, 0.0399], ["O", 0.4225, 0.0508, 0.5802], ["Ca", 0.8132, 0.7863, 0.5509], ["Ca", 0.2989, 0.9466, 0.6913], ["O", 0.7116, 0.6688, 0.4277], ["Ca", 0.8594, 0.3295, 0.1787], ["La", 0.0373, 0.7553, 0.0958], ["La", 0.2956, 0.471, 0.5445], ["La", 0.5947, 0.3666, 0.092], ["O", 0.3394, 0.3159, 0.464], ["La", 0.4962, 0.8768, 0.8806], ["O", 0.4544, 0.6573, 0.2279], ["O", 0.3151, 0.5165, 0.9254]]}, "run_times": ["r²SCAN and HSE06 on the channel's crystal in our DFT code (8 atoms): 8 s on 16 vCPUs (Intel Xeon).", "melt, quench and vibrations of the glass with PET-MAD, 6 runs (99 atoms): 1,906 to 2,664 s each on 4 vCPUs (AMD EPYC).", "r²SCAN relaxation of the glass in our DFT code, 6 runs (99 atoms): 201 to 595 s each on 16 vCPUs (AMD EPYC).", "levels of the glass in our DFT code, once with HSE06 and twice with dielectric-dependent PBE0, 6 runs (99 atoms): 333 to 953 s each on 16 vCPUs (AMD EPYC, Intel Xeon).", "melt and quench of the insulator on the channel with PET-MAD, 10 runs (270 atoms): 987 to 1,570 s each on 16 vCPUs (AMD EPYC, Intel Xeon).", "r²SCAN relaxation of the stack in our DFT code, 10 runs (366 atoms): 241 to 545 s each on 16 vCPUs (AMD EPYC, Intel Xeon)."]}